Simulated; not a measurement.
{"step": "H2* + F* → HF* + H*", "face": "Al₃Ti(110)", "about": "Part of a network of reactions for the thermal atomic layer deposition of Al3Ti on itself. The slab was cut from the crystal at rev-vdW-DF2's lattice (a = 3.833, c = 8.610 Å), and is 8.1 Å thick, with its lowest 57% of atoms held and Al outermost. In rev-vdW-DF2 it had the lowest surface energy of 23 endings of 9 low-index faces that aren't polar, each in its smallest cell, at chemical potentials midway between those of the film's equilibria with its two neighbouring solids. In rev-vdW-DF2's tests of this slab with Cl, CO and an adatom, a finer k-mesh than the energies' moved an energy of adsorption by up to 0.03 eV (1.9%), a wider cell (where the site was the same) by 0.007 eV (0.5%), and more held layers by 0.07 eV (4.5%), where the percentages are of those energies' mean size.", "method": "Plane-wave PAW DFT in our DFT code. rev-vdW-DF2 made the structures and vibrations, from starts that learned potentials proposed, and r²SCAN+rVV10, optB88-vdW and RPBE are single points on those structures. optB88-vdW is close kin to rev-vdW-DF2, so their agreement shows little, and RPBE has no dispersion, so it binds large fragments too weakly. A star marks what is adsorbed. Each fragment is alone in its cell on a clean face, where a film that grows is crowded and rough. Energies are electronic, with no zero-point energy unless they say so. The slab is Al66Ti18, with its lowest 48 atoms held, in a cell of 1.40 nm² by 25 Å, with a dipole correction. Its k-mesh is 2×2 shifted for structures and 3×3 shifted for energies, which are extrapolated from a Gaussian smearing of 0.2 eV. Each energy had a search for lower electronic states. rev-vdW-DF2's also tested for a magnet, and the other methods have spin only where it found one. Wavenumbers are with the slab held still, so by the reduced mass the stretch of a bond to one of its atoms is too low, by up to about half where that atom is much the lighter. Reactants and products are each at their lowest found, and apart, from runs that aren't among those timed here. For a metal complex that any cycle doses, a whole silane, H2, O2, O3 and N2O, that is only among the forms in which it lands from the gas. Atoms count as bonded within 1.22 times the sum of their covalent radii plus 0.1 Å, and hollows of different stacking aren't told apart.", "search": "The learned potential PET-MAD began 18 scans and 40 guesses with the bonds half made, and refined the lowest, which it also tried at 24 other places. Another learned potential climbed from 32 copies of the lowest tops. DFT tried 3 of the lowest paths, and a lower one may exist. Moves between sites and conformers are taken to be faster than the step. One calculator jumped between all these structures, which is the likely cause of any warning on its trajectory's energy.", "known_errors": ["Against 15 barriers of small molecules on Ru, Rh, Ir and NiAl, derived from measurements (three are those of functionals that match molecular beams, one of them RPBE), the mean absolute error was 0.41 eV (46% of the mean size) in rev-vdW-DF2, 0.50 (55%) in r²SCAN+rVV10, 0.35 (39%) in optB88-vdW and 0.16 (18%) in RPBE. On average rev-vdW-DF2 put the 7 from the gas 0.56 eV (77%) too low, the 5 splittings on the surface 0.29 eV (31%) too low and the 3 recombinations 0.28 eV (22%) too high. In rev-vdW-DF2, 29 differences between them of over 0.2 eV (0.87 on average) were 58% off, and 86% had the right sign. So rev-vdW-DF2 missed our pass mark (0.2 eV and 25%, with differences under 50% off and 85% right in sign). RPBE met it. Trends between faces are barely tested. No measured case had a halogen, a precursor or a large ligand, or was on Mo or a silicide.", "A random 162 steps were searched again on PET-MAD alone, about three times as hard and from another seed. In rev-vdW-DF2 its top was over 0.1 eV lower (about 14% of a typical barrier) in 24, and that much higher in 11. Only 10 of the lower ones were converged saddles that lead to the products, and those were at most 0.5 eV lower.", "As a test of the program alone, VASP made r²SCAN+rVV10 single points on the same structures for 1099 steps of smaller fragments without spin. Its barriers differed from our DFT code's by a mean 0.004 eV (0.6% of their mean size), and by at most 0.03."], "outcome": "The top is a saddle that was converged on DFT's forces, with a negative curvature along its mode. DFT relaxations from its two sides gave the structures before and after it. Those could stop at 0.05 eV/Å, so either may be a shelf and no true minimum. It's the highest point of a path of several stages, not all of which DFT followed.", "top_above_the_reactants_eV": {"rev-vdW-DF2": 1.26, "r²SCAN+rVV10": 1.25, "optB88-vdW": 1.38, "RPBE": 1.35, "range": "0.13 eV, 10% of their mean size (0.13 eV without RPBE)"}, "reaction_energy_eV": {"rev-vdW-DF2": 1.14, "r²SCAN+rVV10": 1.17, "optB88-vdW": 1.26, "RPBE": 1.11, "range": "0.15 eV, 13% of their mean size (0.12 eV without RPBE)", "signs": "agree"}, "rates": {"about": "By transition-state theory, at kT/h over the highest in free energy of the top and the two sides, with no tunnelling, diffusion or count of equivalent paths. Where two fragments meet, a constant is per site, and is to be multiplied by both coverages. The adsorbate's atoms vibrate harmonically on a rigid slab, with imaginary modes and those under 50 cm⁻¹ raised to that, which understates the entropy of what is loosely bound.", "°C": [200, 300, 400], "forward": {"rev-vdW-DF2_zero_point_change_to_the_top_eV": 0.06, "rev-vdW-DF2_prefactor_over_the_top_at_300_°C_per_s": "9.3e+09", "log10_rate_constant_per_s": {"rev-vdW-DF2": [-3.8, -1.6, 0.0], "r²SCAN+rVV10": [-3.8, -1.6, 0.0], "optB88-vdW": [-5.2, -2.7, -1.0], "RPBE": [-4.8, -2.4, -0.7], "range": [1.4, 1.1, 1.0], "range_without_RPBE": [1.4, 1.1, 1.0]}}, "backward": {"rev-vdW-DF2_zero_point_change_to_the_top_eV": -0.03, "rev-vdW-DF2_prefactor_over_the_top_at_300_°C_per_s": "1.4e+11", "log10_rate_constant_per_s": {"rev-vdW-DF2": [10.3, 10.4, 10.5], "r²SCAN+rVV10": [10.7, 10.7, 10.7], "optB88-vdW": [10.2, 10.3, 10.4], "RPBE": [9.0, 9.3, 9.5], "range": [1.7, 1.4, 1.2], "range_without_RPBE": [0.5, 0.4, 0.3]}}}, "in_rev-vdW-DF2": {"apart": {"H2*": "no bond to the slab", "F*": "F to 2 Al", "HF*": "no bond to the slab", "H*": "H to 2 Al and 1 Ti"}, "along_the_path": {"before": {"eV_against_the_top_on_the_structures_mesh": -1.23, "parting_H1–H2_Å": 0.92, "forming_H2–F3_Å": 2.46, "bonded": "H to 1 Ti (×2); F to 1 Al"}, "top": {"eV_against_the_top_on_the_structures_mesh": 0.0, "parting_H1–H2_Å": 1.37, "forming_H2–F3_Å": 1.02, "bonded": "H to 1 Al and 1 Ti; F to 1 Al"}, "after": {"eV_against_the_top_on_the_structures_mesh": -0.08, "parting_H1–H2_Å": 2.87, "forming_H2–F3_Å": 0.96, "bonded": "H to 2 Al and 1 Ti"}}, "at_the_top": {"bonds_to_the_slab_Å": {"H1–Al(s)": [1.9], "H1–Ti(s)": [1.94], "F3–Al(s)": [2.08]}, "own_bonds_Å": {"H2–F3": 1.02}, "bader_charge_e": -0.88, "bader_charges_e": {"H1": -0.68, "H2": 0.61, "F3": -0.81}, "work_function_eV": {"clean": 4.3, "with_it": 4.27}, "d_band_centre_of_the_bonded_atoms_when_clean_eV": 1.23, "largest_move_of_a_slab_atom_Å": 0.16, "wavenumbers_cm-1": "32 91 140 542 575 695 879 1125 2347", "structure_Å": "H1 0.00 0.00 0.56; H2 1.01 0.28 1.45; F3 1.68 0.90 1.90; Ti(s) 0.60 -0.55 -1.19; Al(s) -0.77 1.60 -0.09; Al(s) 2.11 1.68 0.02"}}, "doubts": ["Some of these results are doubtful; see the notes after them."], "notes_on_the_results": {"doubts": ["On a rigid slab the saddle has no imaginary mode, so its lowest one is left out of the rates."]}, "run_times": ["a search for a fragment's poses with the learned potential PET-MAD (86 atoms): 191 s on 16 vCPUs (Intel Xeon).", "a search for a step's saddles with the learned potential PET-MAD (87 atoms): 1,535 s on 16 vCPUs (Intel Xeon).", "rev-vdW-DF2 search for a saddle and its ends in our DFT code, with the learned potential PET-MAD choosing the steps, 2 runs (87 atoms): 659 to 692 s each on 16 vCPUs (AMD EPYC, Intel Xeon).", "rev-vdW-DF2 relaxation of a slab in our DFT code (84 atoms): 22 s on 16 vCPUs (AMD EPYC).", "rev-vdW-DF2 single point on a slab in our DFT code, with a search for lower electronic states, 3 runs (84 to 87 atoms): 16 to 228 s each on 16 vCPUs (AMD EPYC).", "r²SCAN+rVV10 single point on a slab in our DFT code, with a search for lower electronic states, 2 runs (84 to 87 atoms): 87 to 151 s each on 16 vCPUs (AMD EPYC).", "optB88-vdW single point on a slab in our DFT code, with a search for lower electronic states, 2 runs (84 to 87 atoms): 23 to 50 s each on 16 vCPUs (AMD EPYC, Intel Xeon).", "RPBE single point on a slab in our DFT code, with a search for lower electronic states, 2 runs (84 to 87 atoms): 21 to 41 s each on 16 vCPUs (AMD EPYC).", "searches for saddles and their ends with a learned potential, and not DFT (87 atoms): 30 s on one shared H100.", "rev-vdW-DF2 force constants of an adsorbate by finite differences in our DFT code (87 atoms): 183 s on 16 vCPUs (AMD EPYC)."]}